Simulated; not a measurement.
{"formula": "Na2ZnMn2O6", "space_group": "C2/m", "property": "magnetic ground state among collinear orders", "method": {"name": "r²SCAN+U (U = 1.7 eV on Mn)", "program": "dft", "known_error": "On oxides and halides with a U in our tests, it told rightly whether a magnet has a net moment or is an antiferromagnet in 158 of 184, missed measured ordered moments by 0.3 μB on average, and gave an order to 10 of 11 that really have none. Its competing phases and elements may have used any of our builds. Put on one zero, their energies agreed within 0.13 meV per atom in nine of ten, but about one magnetic run in fifty ended in another state."}, "notes": ["The moments are spins alone, and a site's is that within a sphere whose radius is about 0.4 of its atom's shortest bond.", "A label such as O2 counts that element's sites, in the structure's order.", "In our tests on oxides, the gap in r²SCAN with a U missed measured ones by 0.5 eV on average, and was about as often too wide as too narrow."], "caution": "Some of these results are doubtful; see the notes after them.", "structure": {"cell": {"a": 5.014, "b": 8.834, "c": 5.643, "beta": 106.19}, "sites": [["Na", "4g", 0, 0.1606, 0], ["Zn", "2c", 0, 0, 0.5], ["Mn", "4h", 0, 0.3346, 0.5], ["O", "4i", 0.2935, 0, 0.3111], ["O", "8j", 0.2368, 0.1826, 0.6902]], "relaxed_in": "r²SCAN+U (U = 1.7 eV on Mn)", "starting_structure": "a calculated one from the Alexandria database"}, "values": {"magnetic_order": "ferromagnetic", "kind_of_order_is_decided_in_this_method": false, "net_moment_μB_per_formula_unit": 6.0, "magnetisation_T": 0.58, "site_moments_μB": {"Mn": 2.68, "O2": -0.03}, "list_of_orders": [{"order": "parallel spins", "energy_meV_per_magnetic_atom": 0}, {"order": "spins opposed in none of the Mn–Mn pairs at 2.92 Å, none at 5.01 Å and all at 5.64 Å", "energy_meV_per_magnetic_atom": 0.1}, {"order": "spins opposed in 1/3 of the Mn–Mn pairs at 2.92 Å, none at 5.01 Å and none at 5.64 Å", "energy_meV_per_magnetic_atom": 3.3}, {"order": "spins opposed in 1/3 of the Mn–Mn pairs at 2.92 Å, none at 5.01 Å and all at 5.64 Å", "energy_meV_per_magnetic_atom": 3.3}, {"order": "spins opposed in all of the Mn–Mn pairs at 2.92 Å, none at 5.01 Å and all at 5.64 Å", "energy_meV_per_magnetic_atom": 16.4}]}, "ground_state": {"method": "r²SCAN+U", "program": "dft", "energy_above_hull_meV_per_atom": 0}, "notes_on_the_results": {"notes": ["By their coarse meshes of k-points, the list's energies can be several meV off.", "The magnetic order is undecided, since the lowest states are too close to rank with confidence. One of them has opposed spins and no net moment, and the values are for another.", "This is the lowest state found from 14 collinear starts. The list's distances and energies, per Mn, are from rougher runs with fewer k-points, on the structure relaxed from parallel spins. With the full k-points, and relaxed only where that promised a gain, the best other state lies 0.1 meV per Mn higher. The gap depends on the order: in r²SCAN+U and on the same k-points, another state, with opposed spins and no net moment, has a gap that is 0.11 eV wider. The list leaves out further states, from +5.1 up."]}}